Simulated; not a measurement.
{"formula": "Cs2Ag2UTe4", "space_group": "C2/m", "property": "orbital make-up of the electronic states", "method": {"name": "r²SCAN+rVV10, with Löwdin's projections of the states", "program": "our DFT code", "known_error": "In our tests on 61 crystals, our DFT code and VASP agreed within 0.05 eV on a centre and 1 point on a share nine times in ten, but another choice of orbitals often changes a share by 10 to 60% of itself, and typically moves a centre by 0.1 eV, or by 0.3 for an early metal's d and 0.7 for a metal's p."}, "notes": ["Our DFT code projects the states on free atoms' orbitals, made orthogonal by Löwdin's method, and our own script averages over energy, so counts and shares are approximate.", "A shell's centre is the mean energy of the middle 80% of its filled states, over all its element's atoms, and its marks are the means around their 10% and 90% points. Its count includes its share of the bonds, so a formally empty shell has one too.", "Energies are from the valence-band top, and states are counted down to −12 eV, or −17 for Cs 5p, U 6d, Te 5s and Te 5p. A shell may have gaps between its marks, so its centre is a mean and needn't be a level. Weight in a distant band can pull a mark far out, and the centre too.", "In reality the 5f states of U are much changed by spin–orbit coupling and by correlation, which are left out, so their figures are only a rough guide.", "The shares of the highest filled and the lowest empty state are means over any states that are degenerate with them. Those within 0.3 eV can differ, since a flatter band nearby can outweigh that state.", "The rest of the states lies in shells that aren't named, such as most elements' outer s, or in no orbital, as between the atoms. Most metals' empty p shells aren't projected on, so their neighbours' counts and shares take in part of that weight.", "The empty d shell of Cs isn't projected on, so the other atoms' shares take in part of that weight.", "The d shell of U is wide enough to take in part of the neighbours' states, so its weight in the filled states can be too high.", "These states are calculated without spin–orbit coupling, which would split Cs 5p and Te 5p.", "The remaining notes are on the crystal's structure and ground state.", "A partly filled 5f shell has several states in r²SCAN, and a calculation can end in one that is up to 0.1 eV per atom above the lowest, with another gap and another ranking of the magnetic orders.", "The ground state's moments on uranium are the spins alone, without the orbital moments that spin–orbit coupling brings. The real moments on uranium, and their order, may be quite different, or they may vanish.", "Spin–orbit coupling, which is left out, splits the 5f bands of uranium, and may change the band gap markedly.", "r²SCAN+rVV10 can choose the wrong magnetic order, or give one to a crystal that really has none."], "caution": "The crystal's structure or ground state is in some doubt; see the notes after the results.", "values": {"filled_shells": {"Cs 5p": {"electrons_per_atom": 6.0, "centre_eV": -9.08, "lower_mark_eV": -9.4, "upper_mark_eV": -8.9}, "Ag 4d": {"electrons_per_atom": 9.9, "centre_eV": -4.22, "lower_mark_eV": -4.8, "upper_mark_eV": -2.6}, "U 6d": {"electrons_per_atom": 2.4, "centre_eV": null, "lower_mark_eV": null, "upper_mark_eV": -1.5}, "U 5f": {"electrons_per_atom": 3.0, "centre_eV": -0.81, "lower_mark_eV": -1.8, "upper_mark_eV": -0.4}, "Te 5s": {"electrons_per_atom": 1.7, "centre_eV": -10.92, "lower_mark_eV": -11.3, "upper_mark_eV": -8.7}, "Te 5p": {"electrons_per_atom": 4.7, "centre_eV": -2.27, "lower_mark_eV": -4.4, "upper_mark_eV": -0.9}}, "shares_within_0.3_eV_of_the_valence_band_top_percent": {"U 5f": 51, "Te 5p": 39, "Ag 4d": 6, "U 6d": 2, "the rest": 2}, "shares_within_0.3_eV_of_the_conduction_band_bottom_percent": {"U 5f": 75, "Te 5p": 18, "Ag 4d": 2, "U 6d": 1, "Te 5s": 1, "the rest": 4}, "shares_of_the_highest_filled_state_percent": {"U 5f": 54, "Te 5p": 39, "Ag 4d": 6, "the rest": 1}, "shares_of_the_lowest_empty_state_percent": {"U 5f": 82, "Te 5p": 10, "Te 5s": 2, "Ag 4d": 1, "the rest": 6}, "other_spins_edge_below_the_valence_band_top_eV": 0.17, "other_spins_edge_above_the_conduction_band_bottom_eV": 1.05, "top_and_bottom_have_opposite_spins": false}, "structure": {"cell": {"a": 16.43, "b": 4.544, "c": 8.929, "beta": 108.72}, "sites": [["Cs", "4i", 0.134, 0, 0.5682], ["Ag", "4i", 0.3171, 0, 0.0155], ["U", "2a", 0, 0, 0], ["Te", "4i", 0.1924, 0, 0.1816], ["Te", "4i", 0.4858, 0, 0.2289]], "relaxed_in": "r²SCAN+rVV10", "starting_structure": "a calculated one from the Alexandria database"}, "ground_state": {"method": "r²SCAN+rVV10", "program": "our DFT code", "energy_above_hull_meV_per_atom": 0, "magnetic_order": "ferromagnetic", "kind_of_order_is_decided_in_this_method": false}, "notes_on_the_results": {"notes": ["Part of U 6d lies far down, among the s bands, which pull its lower mark down to −10.7 eV, and can pull its centre too, which comes out at −3.52 eV, so neither is given as a value.", "The highest energy at which Cs 5p holds most of the states is −8.85 eV, and the next band begins 3.85 eV above that.", "The remaining notes are on the crystal's structure and ground state.", "The magnetic order is undecided, since the states that were compared may fill their orbitals differently.", "In r²SCAN+rVV10, a gap as narrow as this crystal's is often half the real one, or less."]}, "run_times": {"this_property": ["Our DFT code, r²SCAN+rVV10 single point with density of states (9 atoms, 196 k-points, 1,183-point k-mesh for the density of states, spin-polarised): 11 min on 16 vCPUs (Intel Xeon)."]}}